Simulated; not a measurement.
{"formula": "Np2H2I3Cl", "space_group": "P3m1", "property": "refractive index and optical absorption", "method": {"name": "r²SCAN+rVV10 by independent particles, moved to HSE06's gap, without excitons, local fields, phonons or spin–orbit coupling", "program": "dft", "known_error": "We have no test on magnets, and in our tests on 54 other crystals with direct gaps over 1.2 eV, it missed the refractive index measured below the gap by 3% on average."}, "notes": ["Spin–orbit coupling, which is left out, splits a partly filled f shell, and may change the gap and this spectrum markedly.", "The onsets share the error of HSE06's gap. We have no test on such magnets, and in our tests on four magnetic dioxides of actinides HSE06 missed the measured gap by 0.3 eV on average.", "The remaining notes are on the crystal's structure and ground state.", "A partly filled 5f shell has several states in r²SCAN, and a calculation can end in one that is up to 0.1 eV per atom above the lowest, with another gap and another ranking of the magnetic orders.", "The ground state's moments on neptunium are the spins alone, without the orbital moments that spin–orbit coupling brings. The real moments on neptunium, and their order, may be quite different, or they may vanish.", "r²SCAN puts the filled 5f levels of neptunium too high and the empty ones too low, so the real gap may be much wider than r²SCAN's, as it was by 1.5 to 2 eV in our tests of three dioxides.", "r²SCAN+rVV10 can choose the wrong magnetic order, or give one to a crystal that really has none."], "caution": "The crystal's structure or ground state is in some doubt; see the notes after the results.", "values": {"refractive_index_at_long_wavelengths": 2.23, "electronic_permittivity": 4.96, "refractive_index_at_589_nm": 2.34, "refractive_index_at_589_nm_by_polarisation": {"across c": 2.38, "along c": 2.28}, "birefringence_at_long_wavelengths": 0.059, "birefringence_at_589_nm": 0.099, "abbe_number": null, "onset_of_direct_absorption_at_1_per_μm_eV": 2.63, "onset_above_band_gap_eV": 0.06, "onset_of_direct_absorption_at_10_per_μm_eV": 2.78, "direct_absorption_at_589_nm_per_μm": 0, "efficiency_of_an_ideal_solar_cell_0.5_μm_thick_by_direct_absorption_percent": 9.8}, "structure": {"cell": {"a": 4.05, "c": 14.833}, "sites": [["Np", "1a", 0, 0, 0], ["Np", "1a", 0, 0, 0.4728], ["H", "1b", "1/3", "2/3", 0.4775], ["H", "1c", "2/3", "1/3", 1.0016], ["I", "1b", "1/3", "2/3", 0.1466], ["I", "1b", "1/3", "2/3", 0.853], ["I", "1c", "2/3", "1/3", 0.6208], ["Cl", "1c", "2/3", "1/3", 0.3592]], "relaxed_in": "r²SCAN+rVV10", "starting_structure": "a calculated one from the Open Quantum Materials Database"}, "ground_state": {"method": "r²SCAN+rVV10", "program": "dft", "energy_above_hull_meV_per_atom": 5, "magnetic_order": "ferromagnetic", "kind_of_order_is_decided_in_this_method": false}, "notes_on_the_results": {"notes": ["Every transition is moved up by 1.23 eV, which makes the least direct gap 2.57 eV, as in HSE06. That is also its band gap.", "The transition across r²SCAN+rVV10's least direct gap, at Γ, is weak: its Kane energy 2|p|²/m is 0.18 eV, as a mean over polarisations (0.26 across c and 0.00 along c). That is summed over the 2 transitions within about 0.03 eV of the lowest. The first transition at that point whose mean Kane energy is 1 eV or more lies 2.21 eV higher.", "Some polarisation reaches 1 per μm at 2.59 eV, and at 2.69 eV all of them do, a spread of 0.11 eV. By axis, it is first reached at 2.59 eV across c and 2.69 eV along c.", "Up to 10 eV, the mean ε₂, smoothed by 0.1 eV, has peaks of 1.5 at 3.1 eV and 8.0 at 8.4 eV.", "The mean index rises by 0.1707 from 656 to 486 nm, for an Abbe number of 7.9, which doesn't count, since the crystal absorbs at or near those wavelengths.", "The mean indices, the absorption, its onsets and the efficiency are from n and k averaged over the three principal polarisations, whose permittivities are the eigenvalues of the complex tensor. The electronic permittivity is the mean of those eigenvalues in the static limit, and so needn't be the mean index squared.", "Sunlight (AM1.5G) offers 5.4 mA/cm² above the band gap of 2.57 eV, of which a film 500 nm thick on a mirror, with no reflection at its front, absorbs 4.7. With only the radiative loss of a perfect absorber with that gap, a film's efficiency would be 9.8%.", "A first run for the spectrum, which isn't listed, settled in another electronic state. It was repeated from the ground state's saved density, and its time includes finding that density again. That density is from an SCF without the optical output, with a smearing of 0.05 eV, starting moments of up to 3.40 μB (the ground state's reach 3.40) and the setting mixing: {negative_modes: turned}. The listed iterations are the optical run's alone. The same happened to the run for the transitions at the least direct gap. In a magnet one shift for all transitions is crude, and those within an ion's own shell, which colour many such crystals, are missing. Local fields would lower the index and the absorption most for light polarised perpendicular to its layers. In our tests on four layered semiconductors, that index less the one within the layers was 0.2 to 0.6 too high, so a large birefringence may be half the real one, and a small one many times too small or of the wrong sign. With Np, spin–orbit coupling could lower the edge by anything from almost nothing to about 1.2 eV, and no value from this spectrum is corrected for that. If p, d or f levels of Np and I form a band edge, spin–orbit coupling mixes them, which can brighten a weak or forbidden transition, though not one that parity forbids, and can shrink the spread between polarisations. r²SCAN+rVV10 misplaces the f levels of Np, so the transitions from or to them are unreliable.", "The remaining notes are on the crystal's structure and ground state.", "The magnetic order is undecided, since the runs disagree on how the lowest states rank.", "The magnetic order is in doubt, since the runs that ranked the orders may have filled the orbitals differently.", "Two rougher runs on one structure, from the same starting spins, ended 74 meV per atom apart, probably in different states of the electrons, so the differences between the crystal's magnetic orders are in doubt."]}, "run_times": {"this_property": ["HSE06 single point with band energies, 2 runs (8 atoms, 36 k-points, bands at 3 k-points, spin-polarised): 84 s to 2.5 min each on 16 vCPUs (Intel Xeon).", "PBEsol+U single point, 3 runs (8 atoms, 16 k-points, spin-polarised): 14 to 97 s each on 4 vCPUs (Intel Xeon), summing to 2.5 min.", "PBEsol+U search for the lowest filling of the orbitals (8 atoms, 16 k-points, spin-polarised, light settings): 96 s on 4 vCPUs (Intel Xeon).", "r²SCAN+rVV10 single point with independent-particle optics, 2 runs (8 atoms, 225 k-points, spin-polarised): 69 s (1 k-point for the optics, 37 empty bands) and 4.8 min (63 empty bands, k·p interpolation between the k-points) on 16 vCPUs (Intel Xeon).", "Together these used 2.9 vCPU-hours."]}}